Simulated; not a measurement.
{"formula": "W2Fe3Co", "space_group": "P6_3/mmc", "property": "Bader charges", "method": {"name": "r²SCAN, with Bader's analysis of the density", "program": "our DFT code", "known_error": "In our tests on over 100 crystals, our DFT code's and VASP's mean charges of an element differed by 0.01 e in the median, and by about 0.3 e at most, in perchlorates, where our DFT code's match a calculation with all the electrons."}, "notes": ["A Bader charge is not an oxidation state: in a salt it's usually smaller, and in an alloy it also counts how the atoms share the space.", "Our own script averages the atoms' charges, and gives any maximum of the density on a bond between two like atoms of a non-metal or metalloid to those atoms.", "Electrons between the atoms, as in an electride, count as an atom's unless the density has a maximum there.", "The values leave out spin–orbit coupling.", "The remaining notes are on the crystal's structure and ground state.", "r²SCAN puts the magnetic metals Cr, Fe and Co too low in energy beside many of their compounds, so one that has been made can seem unstable, most of all where that element is among its competing phases.", "r²SCAN can give a metal moments that are too large, or that the real one lacks, and can choose the wrong order."], "structure": {"cell": {"a": 4.768, "c": 7.741}, "sites": [["W", "4f", "1/3", "2/3", 0.0585], ["Fe", "6h", 0.8305, 0.661, 0.25], ["Co", "2a", 0, 0, 0]], "relaxed_in": "r²SCAN", "starting_structure": "a calculated one from the Alexandria database"}, "values": {"mean_charges_e": {"W": 0.27, "Fe": -0.06, "Co": -0.37}, "mean_basin_volumes_Å3": {"W": 16.0, "Fe": 10.9, "Co": 11.4}}, "ground_state": {"method": "r²SCAN", "program": "our DFT code", "energy_above_hull_meV_per_atom": 197, "magnetic_order": "ferromagnetic"}, "run_times": {"this_property": ["Our DFT code, r²SCAN single point with Bader charges (12 atoms, 847 k-points, spin-polarised): 36 s on 16 vCPUs (Intel Xeon)."]}}